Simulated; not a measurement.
{"material": "amorphous SiO₂/largely crystalline HfO₂ with an oxide layer of 50% Po and 50% Y, at 3.6×10¹⁴ cations/cm²", "family": "thinner and thicker dipole layers between amorphous silica and largely crystalline hafnia", "design": {"dopant": "Y", "codopant": "Po", "share": 50, "cations": 4}, "added_cations_1e14_per_cm2": {"Po": 1.81, "Y": 1.81}, "method": "Learned potentials made this structure. NEP89 quenched the two films, and PET-MAD relaxed them, and then, with every mass set to 25 u, melted the middle of the stack at 5000 K, held it at 3200 K for 4.5 ps, cooled it to 1400 K in 9 ps and then to 100 K, and relaxed it. r²SCAN at 500 eV (PAW, Γ point, dipole correction) then relaxed it for up to 12 steps, towards 0.12 eV/Å. Atoms tagged 0 stayed where the potentials put them, and those tagged 2 moved as one body. The undoped stacks' and crystalline oxides' values were calculated beforehand in the DFT code, with the same PAW files. A threshold shift is the vacuum step of a blank, which is the same stack with a layer of HfO₂, less this stack's. The blank's layer has as many cations as this one. What HSE06 adds to the blank is taken from a blank with eight. No cell was tested for whether bonds still join the silica to the hafnia.", "check_against_measurements": "At this dose the method failed its check. With La, Al and Y, mean shifts from the blank were 0.165 V off, where predicting no shift gives 0.166, though the three came out in the measured order. From the stack with no layer, which wasn't the check's zero, they were 0.05 V off. The measured values were interpolated or scaled from other doses, and the other elements and quantities are unchecked at this one. No measured shift was compared for Po. Measured with Y alone, in other stacks: −0.14 V for 0.1 nm of its oxide, and −0.22 V for 0.7 nm (Zheng et al., IEEE Transactions on Electron Devices, 2022).", "limits": "There is no silicon channel, gate metal or fixed charge, and the layer was put at the interface by hand. The potentials have no explicit long-range electrostatics. PET-MAD's energies favour large dipoles more than r²SCAN's do, so it probably exaggerates differences between layers. The slab's free faces can set its gap. The melt's height is fixed by an assumed volume for each oxide, which the added thickness mostly repeats.", "note": "This is one small glass. Its step scatters from glass to glass by 0.6 to 1.2 V, depending on the layer, so only the mean of many is a prediction. A state's shares are as the DFT code divides it among the atoms, and another division would give other shares.", "zero_of_the_shifts": "The blank only adds HfO₂ to HfO₂, which should shift nothing, yet its vacuum step lies 0.21 ± 0.05 V from that of the stack with no layer, for an unknown cause. So the zero of these shifts is unsure by about that much, and those from the blank were mostly more negative than the measured ones.", "threshold_shift_of_all_cells_V": {"mean": -0.517, "standard_error": 0.073, "cells": 127, "mean_from_the_stack_with_no_layer": -0.297}, "r2SCAN": {"vacuum_step_hafnia_less_silica_eV": 0.355, "slab_gap_eV": 3.293, "highest_filled_state_shares": {"Si": 0.0, "O": 0.94, "Hf": 0.05, "Y": 0.0, "Po": 0.0}, "lowest_empty_state_shares": {"Si": 0.0, "O": 0.47, "Hf": 0.07, "Y": 0.03, "Po": 0.42}, "threshold_shift_V": -0.854, "largest_force_left_eV_per_angstrom": 0.081, "dopants": {"Po": {"effective_coordination_number": 3.78, "oxygen_bond_angstrom": 2.084, "share_of_its_oxygens_on_Si": 0.5, "share_of_its_oxygens_on_Hf": 0.75}, "Y": {"effective_coordination_number": 5.31, "oxygen_bond_angstrom": 2.295, "share_of_its_oxygens_on_Si": 0.58, "share_of_its_oxygens_on_Hf": 0.83}}, "Si_O_Si_bridges": 41, "oxygens_on_one_Si": 16, "O_O_bonds": 0}, "structure_from_the_learned_potentials": {"cell_angstrom": [10.5, 10.5, 29.0], "elements": "Si O O Si Si Si Si O O Si Si O Si O O O O O O Si O O Si O O O O Si O Si O Si O O O O O O Si O O O Si O Si O Si Si O Si O Si Si O O Si O O O O O O O Si O Si O O O O O O O O O O Hf O O O O O O Hf Hf O Hf Hf Hf Hf O Hf O O Hf Hf Hf O O O O O O Hf Hf O O O O O O O Hf O O Hf O O O O O Hf O Hf O O O O O O O Hf O Hf O Hf Hf O O O Hf O Hf Hf O O O O O Y Y O Po Po O", "tags": "11100111110010101000110110011010100010101011100001110010100110110111010111121121121111111211121121112122112111212211122121112212122112112111221111111111111", "positions_angstrom": [[10.209, 9.283, 15.328], [1.863, 6.663, 10.763], [4.199, 3.784, 14.877], [3.596, 3.694, 6.753], [5.059, 10.08, 8.573], [7.436, 4.259, 12.46], [9.839, 7.048, 13.648], [6.721, 3.314, 13.629], [0.7, 3.659, 14.081], [1.861, 10.431, 13.719], [6.963, 6.134, 8.34], [6.933, 4.547, 8.631], [10.209, 0.19, 11.528], [4.485, 0.013, 5.362], [4.477, 6.912, 11.323], [4.47, 0.942, 7.876], [4.586, 1.41, 12.228], [0.477, 1.61, 8.02], [4.698, 9.013, 7.425], [1.615, 8.083, 7.212], [2.7, 5.506, 12.938], [10.146, 6.098, 9.469], [4.222, 6.594, 6.706], [0.241, 4.594, 11.436], [10.244, 1.831, 11.767], [10.227, 4.294, 7.362], [6.672, 10.283, 8.739], [7.53, 2.26, 14.692], [3.496, 4.6, 10.687], [5.058, 1.201, 6.359], [8.829, 4.687, 13.1], [3.952, 9.093, 5.961], [10.182, 10.461, 9.91], [4.401, 7.62, 5.425], [2.312, 8.982, 6.002], [0.42, 6.954, 7.139], [0.272, 8.278, 14.174], [8.428, 6.353, 7.638], [3.04, 3.58, 9.549], [5.656, 6.439, 7.448], [1.126, 10.166, 12.288], [4.059, 3.789, 8.3], [4.556, 1.366, 10.647], [3.144, 2.074, 10.138], [7.045, 3.177, 9.54], [4.502, 2.638, 5.909], [7.608, 0.792, 7.84], [0.862, 3.185, 7.837], [8.03, 2.126, 8.712], [6.116, 6.988, 11.342], [2.418, 8.989, 17.252], [0.331, 6.111, 10.923], [9.959, 5.845, 7.878], [2.048, 3.235, 6.737], [8.898, 10.091, 12.229], [10.395, 0.1, 8.273], [6.744, 6.84, 9.829], [1.39, 3.783, 9.264], [3.802, 5.15, 6.104], [4.514, 10.296, 10.089], [5.722, 2.303, 9.947], [8.996, 0.065, 7.411], [10.361, 5.847, 14.616], [3.162, 5.995, 11.47], [0.916, 9.347, 8.012], [9.508, 4.355, 14.632], [7.626, 3.63, 10.993], [6.552, 8.31, 12.111], [6.688, 1.162, 6.524], [10.061, 6.999, 12.031], [2.917, 7.122, 7.62], [6.504, 5.648, 12.353], [1.004, 6.662, 18.861], [2.162, 1.562, 13.801], [9.322, 10.062, 19.009], [6.805, 0.236, 23.638], [8.068, 4.435, 17.431], [10.088, 8.484, 16.724], [8.735, 6.012, 21.998], [1.336, 3.732, 19.066], [3.266, 9.762, 14.209], [9.999, 3.972, 21.256], [7.619, 6.557, 17.72], [0.914, 2.184, 15.675], [2.837, 5.215, 14.924], [5.848, 5.255, 16.758], [2.743, 0.306, 17.933], [5.857, 6.403, 18.722], [0.118, 2.373, 20.124], [5.333, 5.812, 22.507], [9.246, 7.623, 19.874], [5.714, 2.225, 20.573], [6.395, 4.081, 18.808], [3.646, 9.403, 22.466], [5.787, 9.998, 18.689], [10.414, 5.908, 20.573], [7.672, 7.59, 21.291], [3.542, 7.612, 20.082], [9.514, 5.143, 18.631], [6.72, 0.892, 14.288], [6.718, 4.813, 23.481], [10.002, 3.92, 16.33], [0.438, 7.513, 21.761], [5.565, 9.854, 22.447], [2.786, 7.289, 18.246], [6.71, 8.292, 19.501], [7.479, 2.678, 21.548], [6.264, 6.107, 20.705], [6.426, 1.399, 18.708], [2.149, 6.26, 16.598], [2.057, 2.475, 21.382], [2.679, 1.487, 16.397], [2.81, 0.547, 21.21], [6.131, 7.882, 22.618], [8.299, 7.485, 13.984], [8.625, 8.332, 18.037], [3.915, 5.249, 18.659], [6.451, 0.268, 20.83], [4.691, 4.099, 21.484], [7.374, 9.767, 17.39], [3.579, 6.543, 23.009], [2.938, 4.022, 20.503], [3.948, 10.398, 19.6], [8.455, 1.058, 17.732], [8.614, 9.269, 21.909], [9.958, 0.804, 21.353], [4.661, 10.366, 16.984], [8.97, 2.399, 23.587], [8.084, 4.963, 15.449], [1.906, 5.638, 20.975], [4.526, 1.289, 22.034], [0.806, 4.977, 17.568], [7.371, 2.479, 16.355], [8.247, 0.928, 22.468], [1.468, 0.815, 19.437], [10.22, 9.356, 20.74], [8.372, 4.055, 22.682], [9.001, 2.545, 18.924], [4.036, 2.612, 19.348], [9.097, 2.58, 14.469], [2.529, 7.671, 21.765], [1.524, 9.602, 21.514], [7.509, 9.448, 13.566], [4.283, 8.694, 15.713], [6.064, 8.61, 14.922], [4.177, 6.763, 14.993], [0.847, 10.458, 15.031], [10.237, 1.234, 16.921], [8.802, 9.966, 15.022], [4.434, 1.676, 14.295], [6.437, 6.331, 14.779], [4.801, 7.78, 17.614], [4.751, 3.629, 17.504], [1.29, 3.07, 12.195], [2.001, 3.845, 16.335]]}, "structure_after_r2SCAN": {"cell_angstrom": [10.5, 10.5, 29.0], "elements": "Si O O Si Si Si Si O O Si Si O Si O O O O O O Si O O Si O O O O Si O Si O Si O O O O O O Si O O O Si O Si O Si Si O Si O Si Si O O Si O O O O O O O Si O Si O O O O O O O O O O Hf O O O O O O Hf Hf O Hf Hf Hf Hf O Hf O O Hf Hf Hf O O O O O O Hf Hf O O O O O O O Hf O O Hf O O O O O Hf O Hf O O O O O O O Hf O Hf O Hf Hf O O O Hf O Hf Hf O O O O O Y Y O Po Po O", "tags": "11100111110010101000110110011010100010101011100001110010100110110111010111121121121111111211121121112122112111212211122121112212122112112111221111111111111", "positions_angstrom": [[10.246, 9.367, 15.228], [1.883, 6.735, 10.642], [4.217, 3.803, 14.721], [3.596, 3.694, 6.753], [5.059, 10.08, 8.573], [7.454, 4.338, 12.383], [9.878, 7.13, 13.573], [6.741, 3.398, 13.533], [0.705, 3.717, 13.945], [1.873, 10.497, 13.598], [6.963, 6.134, 8.34], [6.933, 4.547, 8.631], [10.204, 0.258, 11.47], [4.485, 0.013, 5.362], [4.491, 6.968, 11.206], [4.47, 0.942, 7.876], [4.616, 1.406, 12.218], [0.477, 1.61, 8.02], [4.698, 9.013, 7.425], [1.615, 8.083, 7.212], [2.683, 5.627, 12.843], [10.129, 6.13, 9.45], [4.222, 6.594, 6.706], [0.284, 4.679, 11.403], [10.271, 1.9, 11.642], [10.227, 4.294, 7.362], [6.672, 10.283, 8.739], [7.548, 2.332, 14.555], [3.483, 4.631, 10.664], [5.058, 1.201, 6.359], [8.847, 4.79, 13.0], [3.952, 9.093, 5.961], [10.156, 10.462, 9.877], [4.401, 7.62, 5.425], [2.312, 8.982, 6.002], [0.42, 6.954, 7.139], [0.319, 8.359, 14.085], [8.428, 6.353, 7.638], [3.046, 3.586, 9.544], [5.656, 6.439, 7.448], [1.12, 10.217, 12.184], [4.059, 3.789, 8.3], [4.572, 1.369, 10.646], [3.156, 2.087, 10.147], [7.05, 3.179, 9.528], [4.502, 2.638, 5.909], [7.608, 0.792, 7.84], [0.862, 3.185, 7.837], [8.03, 2.126, 8.712], [6.126, 7.049, 11.289], [2.435, 9.088, 17.087], [0.357, 6.182, 10.876], [9.959, 5.845, 7.878], [2.048, 3.235, 6.737], [8.889, 10.19, 12.17], [10.395, 0.1, 8.273], [6.771, 6.884, 9.792], [1.39, 3.783, 9.264], [3.802, 5.15, 6.104], [4.51, 10.3, 10.082], [5.727, 2.313, 9.937], [8.996, 0.065, 7.411], [10.398, 5.914, 14.519], [3.168, 6.073, 11.376], [0.916, 9.347, 8.012], [9.536, 4.42, 14.518], [7.662, 3.652, 10.95], [6.555, 8.371, 12.054], [6.688, 1.162, 6.524], [10.101, 7.101, 11.959], [2.917, 7.122, 7.62], [6.514, 5.713, 12.272], [1.023, 6.757, 18.674], [2.168, 1.628, 13.653], [9.32, 10.142, 18.823], [6.817, 0.312, 23.437], [8.121, 4.465, 17.322], [10.115, 8.553, 16.61], [8.747, 6.088, 21.797], [1.344, 3.817, 18.877], [3.27, 9.819, 14.075], [10.011, 4.048, 21.056], [7.618, 6.616, 17.527], [0.957, 2.277, 15.528], [2.924, 5.286, 14.794], [5.803, 5.315, 16.59], [2.768, 0.405, 17.751], [5.85, 6.456, 18.533], [0.137, 2.454, 19.941], [5.345, 5.888, 22.306], [9.257, 7.7, 19.686], [5.729, 2.317, 20.391], [6.424, 4.157, 18.653], [3.658, 9.48, 22.265], [5.812, 10.089, 18.502], [10.426, 5.984, 20.394], [7.684, 7.666, 21.091], [3.588, 7.673, 19.899], [9.552, 5.24, 18.461], [6.747, 0.961, 14.159], [6.73, 4.89, 23.281], [10.049, 3.97, 16.19], [0.45, 7.589, 21.561], [5.577, 9.931, 22.246], [2.796, 7.388, 18.079], [6.718, 8.362, 19.295], [7.491, 2.755, 21.347], [6.286, 6.177, 20.502], [6.436, 1.495, 18.512], [2.219, 6.355, 16.425], [2.069, 2.551, 21.182], [2.762, 1.584, 16.194], [2.822, 0.623, 21.009], [6.143, 7.959, 22.417], [8.346, 7.577, 13.913], [8.603, 8.395, 17.87], [3.919, 5.294, 18.485], [6.463, 0.344, 20.63], [4.703, 4.175, 21.284], [7.387, 9.848, 17.209], [3.591, 6.62, 22.809], [2.952, 4.104, 20.309], [3.963, 10.462, 19.389], [8.503, 1.116, 17.548], [8.626, 9.346, 21.708], [9.97, 0.88, 21.152], [4.687, 10.454, 16.776], [8.982, 2.475, 23.386], [8.123, 5.009, 15.346], [1.918, 5.714, 20.774], [4.538, 1.366, 21.833], [0.845, 5.08, 17.391], [7.378, 2.539, 16.206], [8.259, 1.004, 22.267], [1.494, 0.897, 19.243], [10.232, 9.428, 20.555], [8.384, 4.131, 22.482], [9.008, 2.646, 18.709], [4.037, 2.665, 19.156], [9.116, 2.64, 14.331], [2.541, 7.747, 21.564], [1.536, 9.678, 21.313], [7.516, 9.537, 13.498], [4.301, 8.742, 15.555], [6.1, 8.697, 14.834], [4.257, 6.824, 14.806], [0.874, 10.547, 14.916], [10.331, 1.313, 16.808], [8.843, 10.063, 14.932], [4.428, 1.672, 14.306], [6.503, 6.416, 14.715], [4.803, 7.845, 17.422], [4.807, 3.671, 17.361], [1.29, 3.124, 12.091], [2.052, 3.929, 16.2]]}, "run_times": ["melt and quench of 2 cells with the learned potential PET-MAD, 64 runs (155 atoms): 2,011 to 4,575 s each on 4 vCPUs (AMD EPYC, Intel Xeon).", "r²SCAN relaxation, 128 runs (155 atoms): 317 to 1,698 s each on 16 vCPUs (AMD EPYC, Intel Xeon).", "HSE06 single point, 4 runs (155 atoms): 602 to 861 s each on 16 vCPUs (AMD EPYC)."]}